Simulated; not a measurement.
{"formula": "BaNiAtO6", "space_group": "C2", "property": "refractive index and optical absorption", "method": {"name": "r²SCAN+U by independent particles, moved to HSE06's gap, without excitons, local fields, phonons or spin–orbit coupling", "program": "dft", "known_error": "We have no test on magnets, and in our tests on 54 other crystals with direct gaps over 1.2 eV, it missed the refractive index measured below the gap by 3% on average."}, "notes": ["The onsets share the error of HSE06's gap. In our tests on 44 magnetic insulators of 3d metals, HSE06 missed the measured gap, mostly an edge of absorption, by 0.7 eV on average, and was usually too wide.", "Coordinates of k are in the reciprocal axes of the conventional cell.", "The remaining notes are on the crystal's structure and ground state.", "Nearly all the compounds of At from which the hull is built are copies of like elements' compounds, so a missing competing phase is likelier than usual.", "Spin–orbit coupling, left out unless a result names it, is strong in At. In our r²SCAN tests it raised four astatides' formation energies by 0.2 eV per At atom, lowered KAtF₄'s by as much, and narrowed the astatides' gaps by up to 0.9 eV.", "In our tests on oxides, the gap in r²SCAN with a U missed measured ones by 0.5 eV on average, and was about as often too wide as too narrow.", "r²SCAN+U can choose the wrong magnetic order, or give one to a crystal that really has none."], "caution": "Some of these results are doubtful; see the notes after them.", "values": {"refractive_index_at_long_wavelengths": 2.12, "electronic_permittivity": 4.47, "refractive_index_at_589_nm": 2.33, "refractive_index_at_589_nm_by_polarisation": {"at 10° from c": 2.1, "along b": 2.43, "at 12° from a": 2.44}, "birefringence_at_long_wavelengths": 0.234, "birefringence_at_589_nm": 0.335, "abbe_number": null, "onset_of_direct_absorption_at_1_per_μm_eV": 2.21, "onset_above_band_gap_eV": 0.0, "onset_of_direct_absorption_at_10_per_μm_eV": 3.2, "direct_absorption_at_589_nm_per_μm": 0, "efficiency_of_an_ideal_solar_cell_0.5_μm_thick_by_direct_absorption_percent": 15.8}, "structure": {"cell": {"a": 5.336, "b": 8.905, "c": 5.854, "beta": 91.77}, "sites": [["Ba", "2a", 0, 0, 0], ["Ni", "2b", 0, 0.6757, 0.5], ["At", "2b", 0, 0.3395, 0.5], ["O", "4c", 0.1208, 0.5192, 0.6863], ["O", "4c", 0.1856, 0.8198, 0.6807], ["O", "4c", 0.1871, 0.2045, 0.7093]], "relaxed_in": "r²SCAN+U (U = 2.4 eV on Ni)", "starting_structure": "a guess, made by putting other elements into another crystal's structure, with its cell estimated from like compounds, by learned potentials and a fit to DFT's volumes"}, "ground_state": {"method": "r²SCAN+U", "program": "dft", "energy_above_hull_meV_per_atom": 62, "magnetic_order": "ferromagnetic", "kind_of_order_is_decided_in_this_method": false}, "notes_on_the_results": {"notes": ["Every transition is moved up by 1.19 eV, which makes the least direct gap 2.21 eV, as in HSE06. That is also its band gap.", "The transition across r²SCAN+U's least direct gap, at the zone-boundary point k = (0, 1, 0.5), is weak: its Kane energy 2|p|²/m is 0.12 eV, as a mean over polarisations. The first transition at that point whose mean Kane energy is 1 eV or more lies 2.91 eV higher.", "Some polarisation reaches 1 per μm at 2.21 eV, and at 2.39 eV all of them do, a spread of 0.18 eV. The first polarisation lies at 4° from a and the last perpendicular to the ab plane, 87° apart.", "Up to 9 eV, the mean ε₂, smoothed by 0.1 eV, has peaks of 1.2 at 2.4 eV, 3.7 at 3.7 eV, 4.5 at 5.3 eV and 6.5 at 8.8 eV.", "The mean index doesn't rise from 656 nm to 486, where it is 2.25 and 2.13, so it has no Abbe number.", "Sunlight (AM1.5G) offers 10.4 mA/cm² above the band gap of 2.21 eV, of which a film 500 nm thick on a mirror, with no reflection at its front, absorbs 9.0. With only the radiative loss of a perfect absorber with that gap, a film's efficiency would be 15.8%. That is as uncertain as the absorption near the edge.", "The shift exceeds the gap that it corrects, so the strength of the absorption near the edge is uncertain. Where that absorption is strong, the index is uncertain too, even at long wavelengths. In a magnet one shift for all transitions is crude, and those within an ion's own shell, which colour many such crystals, are missing. If p, d or f levels of At form a band edge, spin–orbit coupling mixes them, which can brighten a weak or forbidden transition, though not one that parity forbids, and can shrink the spread between polarisations.", "The remaining notes are on the crystal's structure and ground state.", "The crystal's relaxation began in space group P312 with 9 atoms in the primitive cell, and didn't keep that symmetry.", "The magnetic order is undecided, since the lowest states are too close to rank with confidence.", "The gap depends on the order: in r²SCAN+U and on the same k-points, another state, with opposed spins and no net moment, has a gap that is 0.08 eV wider."]}, "run_times": {"this_property": ["HSE06 single point with band energies (9 atoms, 48 k-points, bands at 3 k-points, spin-polarised): 32 s on 16 vCPUs (Intel Xeon).", "r²SCAN+U single point with independent-particle optics, 2 runs (9 atoms, 384 k-points, spin-polarised): 85 s (1 k-point for the optics, 23 empty bands) and 11 min (40 empty bands, k·p interpolation between the k-points) on 16 vCPUs (Intel Xeon).", "Together these used 3.3 vCPU-hours."]}}